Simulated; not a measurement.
{"formula": "La2Pd3AuSi4", "space_group": "P-4m2", "property": "optical response and colour of a metal", "method": {"name": "r²SCAN", "program": "dft", "known_error": "In our tests on 21 metals, its reflectance near 633 nm missed the measured one by 4 percentage points in the median, but by 19 to 28 in copper, TiN and AuAl₂, and in an earlier test by 38 in VN."}, "notes": ["The spectrum is that of independent particles, without local fields or spin–orbit coupling. The free electrons' damping isn't calculated, but taken as 0.1 eV. The transitions between bands are smeared by 0.1 eV, and their lifetimes, which would smooth peaks and dips, are left out.", "A reflectance is a flat surface's at normal incidence, and the colour is that of its mirror reflection in daylight. They and ε are means over polarisations. The film is free-standing and has that mean ε, and the sunlight is AM1.5G. The sphere is far smaller than the wavelength, and a value for a range is a mean over photon energy.", "r²SCAN misplaces the f levels of La, so the transitions from or to them are unreliable.", "The lowest plasmon is taken as the first energy at which ε₁ rises through zero with an ε₂ under 2, or under 5 if that zero is sharp. The strongest peak of energy loss can lie far higher. Over 8 eV ε₁ often grazes zero, so the plasmon can be many eV wide, and another zero could have counted. Its energy hasn't been tested against measurement."], "values": {"unscreened_plasma_energy_of_free_electrons_eV": 4.78, "least_unscreened_plasma_energy_over_polarisations_eV": 3.65, "polarisation_of_plasmon_and_onset": "across c", "lowest_plasmon_eV": 14.77, "interband_onset_eV": null, "reflectance_percent": {"450 nm": 46, "550 nm": 46, "633 nm": 50, "650 nm": 50}, "permittivity_at_633_nm": {"ε1": -0.68, "ε2": 14}, "interband_ε2": {"0.5 eV": 51, "0.75 eV": 32, "1 eV": 22, "1.25 eV": 22, "1.5 eV": 17, "2 eV": 14, "3 eV": 9.0, "5 eV": 7.3}, "plasmonic_quality_−ε1/ε2_at_633_nm": 0.05, "colour_CIELAB": {"L*": 74, "a*": 2, "b*": 2, "C*": 3}, "sunlight_absorbed_by_an_opaque_piece_percent": 43, "daylight_through_a_10_nm_film_percent": 33, "width_of_hyperbolic_range_eV": 0.0, "absorption_of_a_small_sphere_in_water_um2_per_um3": {"400 to 700 nm": 21, "700 to 1350 nm": 7.4}, "mean_interband_ε2_from_800_to_2500_nm": 27}, "structure": {"cell": {"a": 4.306, "c": 10.043}, "sites": [["La", "2g", 0, 0.5, 0.2554], ["Pd", "1a", 0, 0, 0], ["Pd", "2g", 0, 0.5, 0.6175], ["Au", "1b", 0.5, 0.5, 0], ["Si", "1c", 0.5, 0.5, 0.5], ["Si", "1d", 0, 0, 0.5], ["Si", "2g", 0, 0.5, 0.8642]], "relaxed_in": "r²SCAN", "starting_structure": "a calculated one from the Alexandria database"}, "ground_state": {"method": "r²SCAN", "program": "dft", "energy_above_hull_meV_per_atom": 14, "magnetic_order": "none"}, "notes_on_the_results": {"notes": ["The free electrons' plasma energy is 4.78 eV (5.2 across c and 3.7 along c). The plasmon is given for light polarised across c, where the crystal conducts best. That polarisation's ε₁ first rises through zero at 1.79 eV, but with an ε₂ of 15 that is too damped to count as a plasmon. The lowest zero that is sharp, or has little loss, is the plasmon at 14.77 eV.", "For light polarised across c, the ε₂ of the transitions between bands is already over 1 at 0.3 eV, the lowest energy that is looked at, so no onset is given. A clear window, in which it stays under 1 just above the plasmon, is looked for only where the plasmon lies under 5 eV.", "At 633 nm, by axis, ε is 0.34 + 17i across c and −2.7 + 9.9i along c.", "The absorption of a small sphere of it in water has no strong, clear peak between 0.5 and 5 eV, but rises to 59 μm² per μm³ by 5 eV. The sphere's plasmon needs ε₁ near −3.5 and a small ε₂.", "From 2.16 eV to 3.24 eV, ε₁ is negative for one polarisation and positive for another, and that is the widest of several such stretches. But to count as hyperbolic it has to be larger in size than ε₂ in both, and no such range is 0.05 eV wide. Within that stretch it comes nearest at 2.76 eV, where ε is −2.8 + 11i across c and 2.7 + 9.3i along c."]}, "run_times": {"this_property": ["r²SCAN single point with independent-particle optics (10 atoms, 294 k-points, 147-point k-mesh for the optics, 152 bands, k·p interpolation between the k-points): 97 s on 4 vCPUs (AMD EPYC)."]}}